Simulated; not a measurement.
{"formula": "YSc6Mg", "space_group": "P-6m2", "property": "orbital make-up of the electronic states", "method": {"name": "r²SCAN, with Löwdin's projections of the states", "program": "our DFT code", "known_error": "In our tests on 61 crystals, our DFT code and VASP agreed within 0.05 eV on a centre and 1 point on a share nine times in ten, but another choice of orbitals often changes a share by 10 to 60% of itself, and typically moves a centre by 0.1 eV, or by 0.3 for an early metal's d and 0.7 for a metal's p."}, "notes": ["Our DFT code projects the states on free atoms' orbitals, made orthogonal by Löwdin's method, and our own script averages over energy, so counts and shares are approximate.", "A shell's centre is the mean energy of the middle 80% of its filled states, over all its element's atoms, and its marks are the means around their 10% and 90% points. Its count includes its share of the bonds, so a formally empty shell has one too.", "Energies are from the Fermi level, and states are counted down to −17 eV. A shell may have gaps between its marks, so its centre is a mean and needn't be a level. Weight in a distant band can pull a mark far out, and the centre too.", "Densities of states are of both spins, and are converged to about 5%, except beside narrow peaks and in dips. Those at the Fermi level are averaged over about 0.1 eV, so beside a steep edge they take in its tail.", "The rest of the states lies in shells that aren't named, such as most elements' outer s, or in no orbital, as between the atoms. Most metals' empty p shells aren't projected on, so their neighbours' counts and shares take in part of that weight.", "The d shells of Y and Sc are wide enough to take in part of the neighbours' states, so their weight in the filled states and at the Fermi level can be too high.", "The remaining notes are on the crystal's structure and ground state.", "r²SCAN can give a metal moments that are too large, or that the real one lacks, and can choose the wrong order."], "structure": {"cell": {"a": 6.66, "c": 5.38}, "sites": [["Y", "1a", 0, 0, 0], ["Sc", "3j", 0.5, 0.5, 0], ["Sc", "3k", 0.8319, 0.1681, 0.5], ["Mg", "1d", "1/3", "2/3", 0.5]], "relaxed_in": "r²SCAN", "starting_structure": "a calculated one from the Alexandria database"}, "values": {"filled_shells": {"Y 4d": {"electrons_per_atom": 2.4, "centre_eV": -1.05, "lower_mark_eV": -2.4, "upper_mark_eV": -0.2}, "Sc 3d": {"electrons_per_atom": 1.9, "centre_eV": -0.84, "lower_mark_eV": -2.1, "upper_mark_eV": -0.2}}, "states_at_the_fermi_level_per_eV_per_atom": 0.88, "mean_states_per_eV_per_atom_in_ranges_from_the_fermi_level": {"−1.5 to 0 eV": 1.13, "−0.3 to 0 eV": 1.17, "0 to 0.3 eV": 0.95, "0 to 1.5 eV": 1.43}, "shares_at_the_fermi_level_percent": {"Sc 3d": 73, "Y 4d": 13, "the rest": 14}, "states_at_the_fermi_level_per_eV_per_atom_of_its_element": {"Y 4d": 0.91, "Sc 3d": 0.86}}, "ground_state": {"method": "r²SCAN", "program": "our DFT code", "energy_above_hull_meV_per_atom": 88, "magnetic_order": "ferromagnetic"}, "notes_on_the_results": {"notes": ["Within 1.5 eV of the Fermi level the density of states, per eV and atom and averaged over about 0.1 eV, is highest (1.81) at the upper end of that range. Within 1.5 eV of the Fermi level it is lowest (0.67) at the lower end of that range."]}, "run_times": {"this_property": ["Our DFT code, r²SCAN single point with density of states (8 atoms, 252 k-points, 12×12×12 k-mesh for the density of states, spin-polarised): 49 s on 16 vCPUs (AMD EPYC)."]}}